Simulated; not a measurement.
{"formula": "Ba3Se2S", "space_group": "C2/c", "property": "infrared spectrum", "method": {"name": "r²SCAN+rVV10, from the harmonic vibrations at Γ and the Born charges, with the response to a field in r²SCAN", "program": "dft", "known_error": "In our tests of r²SCAN on 200 measured infrared and Raman lines of 41 crystals, half of the frequencies were within 1.6% and nine in ten within 7%, soft ones worst, but no intensity was compared with a measurement."}, "notes": ["By symmetry, the optical modes are 6Ag + 9Bg, seen in Raman spectra alone; and 8Au + 10Bu, seen in infrared spectra alone.", "Only a few kinds of bond are examined in naming a mode's motion, so it may also stretch others.", "The lines are at their harmonic, transverse frequencies. Stability away from Γ wasn't calculated. Intensities are areas, averaged over directions and for a mole of the formula as it's written. A relative one has the largest as 100, and is null where symmetry forbids the line. Brackets give the direction of the field that is absorbed. Only the main shares of the kinetic energy are given.", "The remaining notes are on the crystal's structure and ground state.", "The gap in r²SCAN+rVV10 is typically 20 to 30% too narrow, by our tests."], "caution": "Some of these results are doubtful; see the notes after them.", "structure": {"cell": {"a": 8.008, "b": 13.87, "c": 8.002, "beta": 109.45}, "sites": [["Ba", "4c", 0.25, 0.25, 0], ["Ba", "8f", 0.2422, 0.0808, 0.5011], ["Se", "4e", 0, 0.2512, 0.25], ["Se", "4e", 0, 0.5832, 0.25], ["S", "4e", 0, 0.916, 0.25]], "relaxed_in": "r²SCAN+rVV10", "starting_structure": "a calculated one from the Alexandria database"}, "values": {"infrared_active_lines": 18, "strongest_line_cm-1": 120, "its_intensity_km_per_mol": 262, "total_intensity_km_per_mol": 1507, "highest_polar_longitudinal_frequency_cm-1": 221, "lines": [{"frequency_cm-1": 67, "symmetry": "Bu (⊥ b)", "relative_intensity": 1, "raman_active": false, "kinetic_energy": "Ba 95%"}, {"frequency_cm-1": 73, "symmetry": "Au (∥ b)", "relative_intensity": 1, "raman_active": false, "kinetic_energy": "Ba 98%"}, {"frequency_cm-1": 74, "symmetry": "Ag", "relative_intensity": null, "raman_active": true, "kinetic_energy": "Ba 86%"}, {"frequency_cm-1": 76, "symmetry": "Bg", "relative_intensity": null, "raman_active": true, "kinetic_energy": "Ba 92%"}, {"frequency_cm-1": 77, "symmetry": "Bg", "relative_intensity": null, "raman_active": true, "kinetic_energy": "Ba 76%, Se 24%"}, {"frequency_cm-1": 77, "symmetry": "Bu (⊥ b)", "relative_intensity": 1, "raman_active": false, "kinetic_energy": "Ba 73%, Se 27%"}, {"frequency_cm-1": 79, "symmetry": "Bu (⊥ b)", "relative_intensity": 0, "raman_active": false, "kinetic_energy": "Ba 89%"}, {"frequency_cm-1": 79, "symmetry": "Au (∥ b)", "relative_intensity": 3, "raman_active": false, "kinetic_energy": "Ba 91%"}, {"frequency_cm-1": 80, "symmetry": "Bu (⊥ b)", "relative_intensity": 6, "raman_active": false, "kinetic_energy": "Ba 85%"}, {"frequency_cm-1": 82, "symmetry": "Bg", "relative_intensity": null, "raman_active": true, "kinetic_energy": "Ba 78%, Se 20%"}, {"frequency_cm-1": 99, "symmetry": "Ag", "relative_intensity": null, "raman_active": true, "kinetic_energy": "Ba 71%, Se 29%"}, {"frequency_cm-1": 103, "symmetry": "Au (∥ b)", "relative_intensity": 2, "raman_active": false, "kinetic_energy": "Ba 84%, Se 16%"}, {"frequency_cm-1": 104, "symmetry": "Au (∥ b)", "relative_intensity": 17, "raman_active": false, "kinetic_energy": "Ba 87%"}, {"frequency_cm-1": 106, "symmetry": "Ag", "relative_intensity": null, "raman_active": true, "kinetic_energy": "Ba 92%"}, {"frequency_cm-1": 107, "symmetry": "Bu (⊥ b)", "relative_intensity": 77, "raman_active": false, "kinetic_energy": "Se 75%, Ba 24%", "motion": "stretches Ba–Se"}, {"frequency_cm-1": 111, "symmetry": "Bg", "relative_intensity": null, "raman_active": true, "kinetic_energy": "Se 80%, Ba 19%", "motion": "stretches Ba–Se"}, {"frequency_cm-1": 111, "symmetry": "Bu (⊥ b)", "relative_intensity": 42, "raman_active": false, "kinetic_energy": "Se 78%, Ba 22%", "motion": "stretches Ba–Se"}, {"frequency_cm-1": 116, "symmetry": "Ag", "relative_intensity": null, "raman_active": true, "kinetic_energy": "Se 81%, Ba 17%", "motion": "stretches Ba–Se"}, {"frequency_cm-1": 118, "symmetry": "Bg", "relative_intensity": null, "raman_active": true, "kinetic_energy": "Se 88%", "motion": "stretches Ba–Se"}, {"frequency_cm-1": 120, "symmetry": "Au (∥ b)", "relative_intensity": 100, "raman_active": false, "kinetic_energy": "Se 55%, Ba 43%", "motion": "stretches Ba–Se"}, {"frequency_cm-1": 124, "symmetry": "Bu (⊥ b)", "relative_intensity": 86, "raman_active": false, "kinetic_energy": "Se 64%, Ba 32%", "motion": "stretches Ba–Se"}, {"frequency_cm-1": 126, "symmetry": "Bg", "relative_intensity": null, "raman_active": true, "kinetic_energy": "Se 82%", "motion": "stretches Ba–Se"}, {"frequency_cm-1": 127, "symmetry": "Bg", "relative_intensity": null, "raman_active": true, "kinetic_energy": "Se 84%", "motion": "stretches Ba–Se"}, {"frequency_cm-1": 127, "symmetry": "Ag", "relative_intensity": null, "raman_active": true, "kinetic_energy": "Se 64%, Ba 35%", "motion": "stretches Ba–Se"}, {"frequency_cm-1": 129, "symmetry": "Bu (⊥ b)", "relative_intensity": 33, "raman_active": false, "kinetic_energy": "Se 65%, Ba 34%", "motion": "stretches Ba–Se"}, {"frequency_cm-1": 129, "symmetry": "Au (∥ b)", "relative_intensity": 3, "raman_active": false, "kinetic_energy": "Se 71%, Ba 28%", "motion": "stretches Ba–Se"}, {"frequency_cm-1": 131, "symmetry": "Au (∥ b)", "relative_intensity": 2, "raman_active": false, "kinetic_energy": "Ba 98%"}, {"frequency_cm-1": 155, "symmetry": "Bu (⊥ b)", "relative_intensity": 73, "raman_active": false, "kinetic_energy": "S 91%", "motion": "stretches Ba–S"}, {"frequency_cm-1": 160, "symmetry": "Au (∥ b)", "relative_intensity": 63, "raman_active": false, "kinetic_energy": "S 89%", "motion": "stretches Ba–S"}, {"frequency_cm-1": 169, "symmetry": "Bg", "relative_intensity": null, "raman_active": true, "kinetic_energy": "S 92%", "motion": "stretches Ba–S"}, {"frequency_cm-1": 175, "symmetry": "Ag", "relative_intensity": null, "raman_active": true, "kinetic_energy": "S 95%", "motion": "stretches Ba–S"}, {"frequency_cm-1": 177, "symmetry": "Bu (⊥ b)", "relative_intensity": 64, "raman_active": false, "kinetic_energy": "S 91%", "motion": "stretches Ba–S"}, {"frequency_cm-1": 189, "symmetry": "Bg", "relative_intensity": null, "raman_active": true, "kinetic_energy": "S 90%", "motion": "stretches Ba–S"}]}, "ground_state": {"method": "r²SCAN+rVV10", "program": "dft", "energy_above_hull_meV_per_atom": 6, "magnetic_order": "none"}, "notes_on_the_results": {"notes": ["The second strongest line, at 124 cm⁻¹, is 86% as strong as the strongest, so a small error could make them change places.", "The Born charges, as means over directions and each element's atoms, are 2.55 for Ba, −2.51 for Se and −2.62 for S."]}, "run_times": {"this_property": ["r²SCAN+rVV10 finite-difference Γ-point phonons with their ground state (12 atoms, 36 k-points): 50 s on 16 vCPUs (AMD EPYC).", "r²SCAN DFPT permittivity and Born charges with their ground state (12 atoms, 36 k-points, further k-points of its own for the field's response): 38 s on 16 vCPUs (Intel Xeon).", "Together these used 23 vCPU-minutes."]}}